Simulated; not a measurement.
{"formula": "Y3Ag2In4", "space_group": "C2/m", "property": "magnetic moments under pressure", "method": {"name": "r²SCAN, from cells of slightly less and more volume with the shape and atoms relaxed, at 0 K", "program": "dft", "known_error": "In our tests of r²SCAN on three strongly magnetic metals, the net moment's fall with pressure was within 12% of the measured one in two of them, but three times too small in YFe₂, and in 29 crystals whose d ln m/d ln V was 1 or more, another meta-GGA found no magnetic order in half, and typically differed by a factor of two in the rest."}, "caution": "The crystal's structure or ground state is in some doubt; see the notes after the results.", "structure": {"cell": {"a": 11.047, "b": 4.818, "c": 9.119, "beta": 116.13}, "sites": [["Y", "2a", 0, 0, 0], ["Y", "4i", 0.329, 0, 0.3457], ["Ag", "4i", 0.397, 0, 0.7271], ["In", "4i", 0.0387, 0, 0.3691], ["In", "4i", 0.2623, 0, 0.9202]], "relaxed_in": "r²SCAN", "starting_structure": "a calculated one from the Alexandria database"}, "values": {"log_moment_slope_with_log_volume": -1.64, "hydrostatic_bulk_modulus_GPa": 67.3}, "ground_state": {"method": "r²SCAN", "program": "dft", "energy_above_hull_meV_per_atom": 14, "magnetic_order": "ferromagnetic"}, "notes_on_the_results": {"notes": ["With 2% less and more volume (steps of 0.02 in ln V), and the shape and atoms relaxed, in the same magnetic order, the pressure changes by +1.40 and −1.29 GPa, which is a bulk modulus of 67.3 GPa. Each 1% of volume changes a by 0.36%, b by 0.22% and c by 0.31%, and the angles too.", "The integral of the spin density's size, which is 0.10 μB per atom, changes by +2.95% when squeezed and by −3.59% when stretched, so d ln m/d ln V is −1.64. The net moment changes by +0.028 and −0.032 μB per formula unit.", "The remaining notes are on the crystal's structure and ground state.", "DFT often gives a metal weak moments that the real one lacks, so this one's may not be real."]}, "run_times": {"this_property": ["r²SCAN relaxation in a fixed cell, 7 runs (9 atoms, 400 k-points, spin-polarised): from 40 s (1 step) to 80 s (5 steps) on 16 vCPUs (AMD EPYC), summing to 7.7 min."]}}